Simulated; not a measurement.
{"formula": "RhNb3(PO4)6", "space_group": "R3", "property": "relaxed structure and formation energy", "method": {"name": "r²SCAN", "program": "dft", "known_error": "On oxides and halides in our tests, it missed measured formation enthalpies by 0.07 eV per atom and volumes by 1% on average. Its competing phases and elements may have used any of our builds. Put on one zero, their energies agreed within 0.13 meV per atom in nine of ten, but about one magnetic run in fifty ended in another state."}, "notes": ["A learned potential took the relaxation's first steps, and DFT finished it. No distortion of lower symmetry was looked for, except any that an order of spins or orbitals brings, so the crystal may be unstable against one.", "The hull is built from a list of measured and predicted phases of these elements, in the same method. Most of those were relaxed by a learned potential and then loosely by DFT, which in a few left the potential's cell as it was.", "In our tests the cohesive energies of 22 transition metals missed by 0.4 eV per atom on average, and a compound carries its elements' errors in proportion.", "A label such as Nb1 counts that element's sites, in the structure's order.", "The formation energy is relative to fcc Rh, bcc Nb, black P (measured enthalpies usually start from red P or else from white P, which lies higher) and O₂ molecules.", "Our list of phases has no other structure of this formula, so none was compared.", "In our tests on compounds of Rh, Ir, Pd, Pt or Au with oxygen or a halogen, the gap in r²SCAN was typically 30 to 50% narrower than HSE06's, which may itself be too wide."], "values": {"formation_energy_eV_per_atom": -2.45, "energy_above_hull_meV_per_atom": 0, "cohesive_energy_eV_per_atom": 5.78, "band_gap_eV": 2.0, "gap_is_direct": true, "least_direct_gap_eV": 2.0, "density_g_per_cm3": 3.34, "volume_Å3_per_atom": 13.9, "magnetic_order": "none", "dimensions_of_bonding": 3, "is_polar": true, "nearest_neighbours_Å": {"P–O": 1.49, "Nb–O": 1.94, "Rh–O": 2.0}, "neighbours": {"Rh": "6 O (3 at 2.00 and 3 at 2.02 Å) [RhO₆ octahedron]", "Nb1, Nb2 and Nb3": "6 O at 1.94 to 1.99 Å [NbO₆ octahedron, angles 87 to 95°]", "P1 and P2": "4 O at 1.49 to 1.55 Å", "O1, O2, O3, O5, O6 and O7": "1 P at 1.54 to 1.55 Å and 1 Nb at 1.94 to 1.99 Å (P–O–Nb 149 to 160°)", "O4 and O8": "1 P at 1.49 to 1.50 Å and 1 Rh at 2.00 to 2.02 Å (P–O–Rh 139 to 141°)"}, "lowest_mixture_of_other_formulas": [{"formula": "NbO(PO4)", "space_group": "P2_1/c", "share_of_atoms": 0.618, "formation_energy_eV_per_atom": -2.694, "structure_is_from": "the Materials Project"}, {"formula": "RhP3O9", "space_group": "Cc", "share_of_atoms": 0.382, "formation_energy_eV_per_atom": -1.999, "structure_is_from": "the Materials Project"}], "energy_above_that_mixture_meV_per_atom": -22}, "structure": {"cell": {"a": 8.567, "c": 22.302}, "sites": [["Rh", "3a", 0, 0, 0.0021], ["Nb", "3a", 0, 0, 0.217], ["Nb", "3a", 0, 0, 0.4987], ["Nb", "3a", 0, 0, 0.7131], ["P", "9b", 0.0056, 0.2798, 0.1044], ["P", "9b", 0.0082, 0.7183, 0.6076], ["O", "9b", 0.001, 0.8131, 0.2661], ["O", "9b", 0.0073, 0.8185, 0.5504], ["O", "9b", 0.0586, 0.2168, 0.7595], ["O", "9b", 0.0746, 0.2202, 0.0524], ["O", "9b", 0.1466, 0.4786, 0.1162], ["O", "9b", 0.1588, 0.4743, 0.8293], ["O", "9b", 0.1774, 0.7163, 0.3271], ["O", "9b", 0.1909, 0.7384, 0.6143]], "relaxed_in": "r²SCAN", "before_relaxation": {"source": "a guess, made by putting other elements into another crystal's structure, and relaxing or resizing it with learned potentials", "space_group": "R3", "cell": {"a": 8.599, "c": 22.168}, "sites": [["Rh", "3a", 0, 0, 0], ["Nb", "3a", 0, 0, 0.2174], ["Nb", "3a", 0, 0, 0.4979], ["Nb", "3a", 0, 0, 0.7139], ["P", "9b", 0.0046, 0.2799, 0.1044], ["P", "9b", 0.008, 0.7185, 0.607], ["O", "9b", 0.0062, 0.8163, 0.2662], ["O", "9b", 0.0065, 0.8188, 0.5497], ["O", "9b", 0.0545, 0.2133, 0.7614], ["O", "9b", 0.0667, 0.2187, 0.0511], ["O", "9b", 0.1481, 0.4777, 0.1156], ["O", "9b", 0.1585, 0.475, 0.8295], ["O", "9b", 0.1742, 0.7107, 0.3276], ["O", "9b", 0.1877, 0.7328, 0.6118]]}}, "notes_on_the_results": {"notes": ["Through its 6 O, Rh shares corners with 6 P. Through its 6 O, each Nb shares corners with 6 P. Through its 4 O, each P shares corners with 1 Rh and 3 Nb.", "The relaxed crystal is itself among the listed phases, one built by analogy with a form of CoNb₃P₆O₂₄.", "No moments survive from a start with parallel spins.", "The band gap is direct, at the zone-boundary point k = (0, 0.5, 1). The valence bands are as high at Γ, to within 0.01 eV. Here k is in the reciprocal axes of the conventional cell."]}, "run_times": {"relaxation_and_ground_state": ["The learned potential PET-MAD, first guess at the structure, which DFT may not use (34 atoms): 14 s on 4 vCPUs (Intel Xeon).", "r²SCAN single point, 2 runs (34 atoms): 12 s (25 k-points, spin-polarised) and 22 s (98 k-points) on 16 vCPUs (AMD EPYC).", "r²SCAN relaxation (34 atoms, 25 k-points, 6 steps): 15 s on 16 vCPUs (AMD EPYC).", "r²SCAN single point with band energies, 2 runs (34 atoms, 25 k-points): 27 s (bands at 44 k-points) and 27 s (bands at 39 k-points) on 16 vCPUs (AMD EPYC).", "Together these used 28 vCPU-minutes."]}}